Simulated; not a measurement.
{"formula": "GaAl3As4", "space_group": "P-43m", "property": "point defect", "of": {"defect": "Si on Ga's site"}, "method": {"name": "HSE06 supercell at one k-point, with the atoms held where r²SCAN left them after a search in PBEsol, and corrected for its size", "program": "VASP 6.6.1, with our DFT code for the band gap and the permittivities, and pydefect 0.10.1 for the correction", "known_error": "Twenty donors' levels were 0.13 eV from measured ones on average, but the eight deeper than 0.1 eV were 0.3 off and the worst 1.2."}, "notes": ["Charges from +1 to −1 were calculated, in a supercell of 48 atoms whose images lie 9.8 Å apart. There, at one mean-value k-point, away from Γ, VASP relaxed nine defect structures with PBEsol, and then, with r²SCAN, the best at each charge that the defect held. A relaxation stops, often at its first step in the second functional, once it is predicted to gain under 4 meV more in the first or 8 meV in the second, and that gain is counted. One that runs out of steps may have up to 50 meV left. The size correction (after Kumagai and Oba) uses a static permittivity of 11.0.", "A DX centre isn't ruled out, since the search has missed that deep state of charge −1 in other such donors. Only the nearest neighbours are listed, so longer bonds may be left out.", "A shallow level's depth isn't the hybrid's own, since the model takes its mass and permittivity from the study in r²SCAN.", "The remaining notes are on the crystal's structure and ground state.", "The gap in r²SCAN is typically 20 to 30% too narrow, by our tests."], "values": {"host_band_gap_eV": 1.9, "stable_charges": [1, 0], "transition_levels": [{"charges": "+1/0", "above_valence_band_eV": 1.88, "below_conduction_band_eV": 0.02, "kind": "shallow donor"}]}, "structure": {"cell": {"a": 5.677}, "sites": [["Ga", "1a", 0, 0, 0], ["Al", "3c", 0, 0.5, 0.5], ["As", "4e", 0.2504, 0.2504, 0.2504]], "relaxed_in": "r²SCAN", "starting_structure": "an ordered model of a disordered alloy, made by putting other elements into a structure from the Materials Project or the Crystallography Open Database and relaxing it with the learned potential PET-OMat"}, "ground_state": {"method": "r²SCAN", "program": "our DFT code", "energy_above_hull_meV_per_atom": 3, "magnetic_order": "none"}, "notes_on_the_results": {"notes": ["VASP then ran HSE06 on four of the defect's structures and on the perfect cell, with the atoms held. Those are the states that were stable in r²SCAN or might become so, and the hybrid hasn't tested any other charge. The valence-band top is the perfect cell's highest level, moved by r²SCAN's step from its k-point to the true top, and the gap of 1.9 eV is HSE06's by our DFT code.", "As the Fermi level rises through the gap, the defect's charge goes from +1 to 0. (+1/0) is shallow: no deeper state of its electron was found, and a hydrogen-like model with a calculated band mass of 0.17 free-electron masses binds it by roughly 0.019 eV. No negative state was found to be stable in the gap (though the crossing (+1/−1) lies only 0.22 eV inside the conduction band).", "Counting from the valence-band top, the study from r²SCAN's energies, in the same gap, has (+1/0) shallow, about 0.019 eV from the conduction-band bottom by a hydrogen-like model.", "At a charge of +1, it has 4 As at 2.39 Å, where Ga had 4 As at 2.46 Å."]}, "run_times": {"this_property": ["Our DFT code, r²SCAN single point (8 atoms, 54 k-points): 6 s on 4 vCPUs (AMD EPYC).", "Our DFT code, HSE06 single point with band energies (8 atoms, 54 k-points, bands at 1 k-point): 14 s on 16 vCPUs (AMD EPYC).", "Our DFT code, r²SCAN single point with band energies (8 atoms, 5×5×5 k-mesh, bands at 4 k-points): 4 s on 4 vCPUs (AMD EPYC).", "Our DFT code, r²SCAN DFPT Γ-point phonons, permittivity and Born charges with their ground state (8 atoms, 5×5×5 k-mesh, 5×5×5 k-mesh for the density and further k-points of its own for the field's response): 24 s on 16 vCPUs (AMD EPYC).", "pydefect, finite-size charge corrections, 10 runs: 2 to 3 s each on 4 vCPUs (AMD EPYC), summing to 22 s.", "Its runs, timed or not, include those on the perfect crystal, and the semilocal search for the defect's structures."]}}